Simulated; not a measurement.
{"formula": "InIrSe3", "space_group": "C2/m", "property": "orbital make-up of the electronic states", "method": {"name": "r²SCAN+rVV10, with Löwdin's projections of the states", "program": "our DFT code", "known_error": "In our tests on 61 crystals, our DFT code and VASP agreed within 0.05 eV on a centre and 1 point on a share nine times in ten, but another choice of orbitals often changes a share by 10 to 60% of itself, and typically moves a centre by 0.1 eV, or by 0.3 for an early metal's d and 0.7 for a metal's p."}, "notes": ["Our DFT code projects the states on free atoms' orbitals, made orthogonal by Löwdin's method, and our own script averages over energy, so counts and shares are approximate.", "A shell's centre is the mean energy of the middle 80% of its filled states, over all its element's atoms, and its marks are the means around their 10% and 90% points. Its count includes its share of the bonds, so a formally empty shell has one too.", "Energies are from the valence-band top, and states are counted down to −12 eV, or −17 for In 5s, In 5p and Se 4p. A shell may have gaps between its marks, so its centre is a mean and needn't be a level. Weight in a distant band can pull a mark far out, and the centre too.", "The shares of the highest filled and the lowest empty state are means over any states that are degenerate with them. Those within 0.3 eV can differ, since a flatter band nearby can outweigh that state.", "The rest of the states lies in shells that aren't named, such as most elements' outer s, or in no orbital, as between the atoms. Most metals' empty p shells aren't projected on, so their neighbours' counts and shares take in part of that weight.", "These states are calculated without spin–orbit coupling, which would split In 5p, Ir 5d and Se 4p."], "caution": "The crystal's structure or ground state is in some doubt; see the notes after the results.", "structure": {"cell": {"a": 6.665, "b": 11.202, "c": 6.831, "beta": 110.91}, "sites": [["In", "2a", 0, 0, 0], ["In", "2d", 0, 0.5, 0.5], ["Ir", "4g", 0, 0.3363, 0], ["Se", "4i", 0.2924, 0, 0.7803], ["Se", "8j", 0.2378, 0.3239, 0.7879]], "relaxed_in": "r²SCAN+rVV10", "starting_structure": "a calculated one from the Alexandria database"}, "values": {"filled_shells": {"In 5s": {"electrons_per_atom": 1.1, "centre_eV": -5.63, "lower_mark_eV": -11.5, "upper_mark_eV": -1.9}, "In 5p": {"electrons_per_atom": 1.5, "centre_eV": null, "lower_mark_eV": null, "upper_mark_eV": -1.4}, "Ir 5d": {"electrons_per_atom": 7.7, "centre_eV": -2.73, "lower_mark_eV": -5.2, "upper_mark_eV": -0.7}, "Se 4p": {"electrons_per_atom": 4.4, "centre_eV": -3.45, "lower_mark_eV": -6.1, "upper_mark_eV": -0.9}}, "shares_within_0.3_eV_of_the_valence_band_top_percent": {"Se 4p": 66, "Ir 5d": 29, "In 5p": 2, "the rest": 2}, "shares_within_0.3_eV_of_the_conduction_band_bottom_percent": {"Se 4p": 43, "In 5s": 23, "Ir 5d": 20, "In 5p": 5, "the rest": 8}, "shares_of_the_highest_filled_state_percent": {"Se 4p": 72, "Ir 5d": 25, "the rest": 2}, "shares_of_the_lowest_empty_state_percent": {"Se 4p": 47, "In 5s": 32, "Ir 5d": 10, "In 5p": 1, "the rest": 10}}, "ground_state": {"method": "r²SCAN+rVV10", "program": "our DFT code", "energy_above_hull_meV_per_atom": 58, "magnetic_order": "none"}, "notes_on_the_results": {"notes": ["Part of In 5p lies far down, among the s bands, which pull its lower mark down to −14.1 eV, and can pull its centre too, which comes out at −6.88 eV, so neither is given as a value.", "The remaining notes are on the crystal's structure and ground state.", "In r²SCAN+rVV10, a gap as narrow as this crystal's is often half the real one, or less."]}, "run_times": {"this_property": ["Our DFT code, r²SCAN+rVV10 single point with density of states (10 atoms, 180 k-points, 900-point k-mesh for the density of states): 33 s on 16 vCPUs (AMD EPYC)."]}}